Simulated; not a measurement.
{"formula": "Te", "space_group": "P3_121", "property": "point defect", "of": {"defect": "N on Te's site"}, "method": {"name": "HSE06 supercell at one k-point, with the atoms relaxed from where r²SCAN+rVV10 left them after a search in PBEsol, and corrected for its size, with r²SCAN+rVV10's changes of energy in a larger supercell of 117 atoms", "program": "VASP 6.6.1, with our DFT code for the band gap and the permittivities, our DFT code for the step to the valence-band top and the gap's change on relaxing, and pydefect 0.10.1 for the correction", "known_error": "Only two deep acceptors' levels were checked, which were 0.06 and 0.13 eV deeper than measured; those tests had no larger supercell and no relaxation in the hybrid. Any check of this hybrid's levels against measurement, here or in the notes, used r²SCAN's step from the supercell's highest filled level to the valence-band top. None was repeated with the hybrid's own step, which is used here. That step is calculated in our DFT code, and is taken to be the same in VASP."}, "notes": ["Only the nearest neighbours are listed, so longer bonds may be left out.", "The remaining notes are on the crystal's structure and ground state.", "The ground state's two gaps alone don't show whether spin–orbit coupling has inverted the bands.", "With spin–orbit coupling a gap in r²SCAN+rVV10 is usually too narrow, unless the bands are inverted, so it needn't be nearer the real one than the gap without."], "caution": "Some of these results are doubtful; see the notes after them.", "structure": {"cell": {"a": 4.466, "c": 5.949}, "sites": [["Te", "3a", 0.2649, 0, "1/3"]], "relaxed_in": "r²SCAN+rVV10", "starting_structure": "a measured one from the Crystallography Open Database"}, "values": {"host_band_gap_eV": 0.6, "stable_charges": [0, -1], "transition_levels": [{"charges": "0/-1", "above_valence_band_eV": null, "below_conduction_band_eV": null}]}, "ground_state": {"method": "r²SCAN+rVV10", "program": "our DFT code", "energy_above_hull_meV_per_atom": 0, "magnetic_order": "none"}, "notes_on_the_results": {"notes": ["Charges from +1 to −1 were calculated, in a supercell of 54 atoms whose images lie 13.4 Å apart. There, at one mean-value k-point, away from Γ, VASP relaxed eleven defect structures with PBEsol, and then, with r²SCAN+rVV10, the best at each charge that the defect held. A relaxation stops, often at its first step in the second functional, once it is predicted to gain under 4 meV more in the first or 8 meV in the second, and that gain is counted. One that runs out of steps may have up to 50 meV left. The size correction (after Kumagai and Oba) uses a static permittivity of 38 to 54 by axis. Across a direct gap of only 0.34 eV that permittivity may be too large, and so the correction too small.", "VASP then relaxed the perfect cell and three of the defect's structures in HSE06, on the same lattice but without dispersion forces. The perfect cell's atoms moved by up to 0.04 Å, which gained 0.27 eV, and the defect's structures were given the same moves beforehand. The valence-band top is the perfect cell's highest level, moved by HSE06's own step from its k-point to the true top, and the gap of 0.6 eV is HSE06's by our DFT code. These values leave out spin–orbit coupling, which narrows the ground state's gap by 0.18 eV. The step from the perfect cell's highest filled level to the valence-band top is 0.35 eV, by two HSE06 runs in our DFT code: the relaxed perfect supercell at its one k-point, and the crystal's own cell on a k-mesh, with its atoms given that part of the supercell's moves which keeps the crystal's symmetry. Having only one k-point shifts that level, usually downwards through the exact exchange, and counting the step from it cancels that error.", "A carrier that is widely spread in r²SCAN isn't shown to be localised in the hybrid. In so small a cell its exchange with itself and the size correction then make its level too deep, so that isn't settled. In our tests such acceptors came out 0.15 to 0.35 eV deeper than measured.", "With r²SCAN+rVV10, VASP also relaxed the states that are stable or nearly so in a larger supercell, of 117 atoms whose images lie 17.2 Å apart, and corrected them likewise. That changed their energies by −0.11 eV at +1, −0.06 eV at 0 and −0.07 eV at −1. HSE06 wasn't run in that cell, and its energies at those charges are given the same changes.", "As the Fermi level rises through the gap, the defect's charge goes from 0 to −1. (0/−1) isn't settled, and came out 0.11 eV above the valence-band top and 0.49 eV below the conduction-band bottom. No positive state was found to be stable in the gap (though the crossing (+1/0) lies only 0.06 eV inside the valence band).", "Counting from the valence-band top, the study from r²SCAN+rVV10's energies, in the same gap, has (0/−1) shallow, under 0.01 eV from the valence-band top by a hydrogen-like model.", "At a charge of −1, it has 2 Te at 1.98 Å, where Te had 2 Te at 2.81 Å, and lies 0.7 Å off the site. At a charge of 0, with one unpaired electron and 69% of the atoms' spin on one N and two Te, it has 2 Te at 1.95 Å, where Te had 2 Te at 2.81 Å, and lies 0.9 Å off the site.", "At a charge of +1 it can rearrange, but the best such structure that was found misses being stable by 0.06 eV where it comes nearest: it has 2 Te at 1.98 Å, where Te had 2 Te at 2.81 Å, and lies 1.4 Å off the site, and 2 Te atoms have moved 0.6 to 0.8 Å off their sites.", "The defect's own relaxation in HSE06 gained 0.13 eV at +1, 0.05 eV at 0 and 0.05 eV at −1.", "The remaining notes are on the crystal's structure and ground state.", "Learned potentials relaxed some other structures of this formula and put them higher, and DFT didn't calculate them, so one may still be lower.", "In r²SCAN+rVV10, a gap as narrow as this crystal's is often half the real one, or less."]}, "run_times": {"this_property": ["Our DFT code, r²SCAN single point, 2 runs (3 atoms): 4 s (100 k-points) and 4 s (525 k-points) on 4 vCPUs.", "Our DFT code, r²SCAN single point with band energies, 5 runs (3 atoms): from 6 s (288 k-points, bands at 14 k-points) to 12 s (288 k-points, bands at 132 k-points) on 4 vCPUs, summing to 43 s.", "Our DFT code, HSE06 single point with band energies (3 atoms, 144 k-points, bands at 3 k-points): 27 s on 16 vCPUs (AMD EPYC).", "Our DFT code, r²SCAN DFPT Γ-point phonons, permittivity and Born charges with their ground state (3 atoms, 525 k-points, 972-point k-mesh for the density and further k-points of its own for the field's response): 2.9 min on 4 vCPUs (Intel Xeon Platinum 8259CL).", "pydefect, finite-size charge corrections, 14 runs: 2 to 3 s each on 4 vCPUs, summing to 32 s.", "Our DFT code, HSE06 single point of the perfect supercell for the step to the valence-band top (54 atoms, 1 k-point): 19 s on 16 vCPUs (Intel Xeon).", "Our DFT code, HSE06 single point with band edges, on the relaxed atoms, for the step to the valence-band top (3 atoms, 245 k-points): 10 s on 16 vCPUs (Intel Xeon).", "Our DFT code, HSE06 single point with band edges for the step to the valence-band top (3 atoms, 245 k-points): 51 s on 16 vCPUs (Intel Xeon).", "Its runs, timed or not, include those on the perfect crystal, and the semilocal search for the defect's structures."]}}